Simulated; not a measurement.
{"formula": "V6GaSn", "space_group": "Amm2", "property": "magnetic ground state among collinear orders", "method": {"name": "r²SCAN", "program": "dft", "known_error": "On metals of V to Ni other than oxides and halides in our tests, it told rightly whether a magnet has a net moment or is an antiferromagnet in 82 of 96, made strong magnets' net moments 14% too large on average, and gave moments to 13 of 22 that have no magnetic order. Its competing phases and elements may have used any of our builds. Put on one zero, their energies agreed within 0.13 meV per atom in nine of ten, but about one magnetic run in fifty ended in another state."}, "notes": ["The moments are spins alone, and a site's is that within a sphere whose radius is about 0.4 of its atom's shortest bond.", "A label such as V3 counts that element's sites, in the structure's order.", "The values with spin–orbit coupling rest on a further run, with no atom moved and the spins started along c. All the others leave it out.", "Plain r²SCAN's moments in the antiferromagnetic metals that we tested were about right where the measured ones are large, but 1 to 2 μB too high where those are about 2 μB or less. Plain r²SCAN also gives moments, small or large, to many metals that have no magnetic order.", "r²SCAN's large moments on V made several metals' volumes over 5% too large in our tests."], "caution": "Some of these results are doubtful; see the notes after them.", "structure": {"cell": {"a": 4.384, "b": 5.94, "c": 9.039}, "sites": [["V", "2a", 0, 0, 0], ["V", "2b", 0.5, 0, 0.262], ["V", "4d", 0, 0.2316, 0.2335], ["V", "4e", 0.5, 0.2515, 0.5253], ["Ga", "2a", 0, 0, 0.4819], ["Sn", "2b", 0.5, 0, 0.7784]], "relaxed_in": "r²SCAN", "starting_structure": "a calculated one from the Alexandria database"}, "values": {"magnetic_order": "antiferromagnetic", "kind_of_order_is_decided_in_this_method": true, "net_moment_μB_per_formula_unit": 0.0, "site_moments_μB": {"V3": [1.35, -1.35], "V4": [1.51, -1.51]}, "with_spin_orbit": {"sizes_of_spin_moments_μB": {"V": {"from": 0.0, "to": 1.51}}}, "without_it_on_the_same_k_points": {"sizes_of_spin_moments_μB": {"V": {"from": 0.0, "to": 1.51}}}, "list_of_orders": [{"order": "the ground state's order (spins opposed in all of the V3–V3 pairs at 2.74 Å, all of the V3–V4 pairs at 2.83 Å, all at 3.46 Å and none of the V4–V4 pairs at 4.34 Å)", "energy_meV_per_magnetic_atom": -47}, {"order": "spins opposed in all of the V3–V3 pairs at 2.74 Å, none of the V3–V4 pairs at 2.83 Å, all at 3.46 Å and none of the V4–V4 pairs at 4.34 Å (0.8 μB on only 2/3 of the V)", "energy_meV_per_magnetic_atom": -9.8}, {"order": "spins opposed in all of the V1–V3 pairs at 2.49 Å, all of the V2–V4 pairs at 2.57 Å, none of the V3–V3 pairs at 2.74 Å, all of the V2–V4 pairs at 2.82 Å, none of the V3–V4 pairs at 2.83 Å, none at 3.46 Å and none of the V4–V4 pairs at 4.34 Å (0.5 μB on V)", "energy_meV_per_magnetic_atom": 0}]}, "ground_state": {"method": "r²SCAN", "program": "dft", "energy_above_hull_meV_per_atom": 30}, "notes_on_the_results": {"notes": ["By their coarse meshes of k-points, the list's energies can be several meV off.", "Spins are opposed in all of the V3–V3 pairs at 2.75 Å and in all of the V3–V4 pairs at 2.89 Å. The spins form alternating (012) layers, 1.8 Å apart.", "This is the lowest state found from 38 collinear starts. The list's distances and energies, per magnetic atom, are from rougher runs with fewer k-points, on the structure relaxed from parallel spins. With the two compared states relaxed and with the full k-points, this state lies 55 meV per magnetic atom below the state that parallel spins led to. Some spins of a parallel start turned over by themselves, so there is no relaxed parallel state to compare with. The list leaves out further states, from +7.0 up. The atoms that count as magnetic here are 2/3 of the V."]}}